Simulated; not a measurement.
{"formula": "SrZnOS", "space_group": "Pca2_1", "property": "orbital make-up of the electronic states", "method": {"name": "r²SCAN, with Löwdin's projections of the states", "program": "our DFT code", "known_error": "In our tests on 61 crystals, our DFT code and VASP agreed within 0.05 eV on a centre and 1 point on a share nine times in ten, but another choice of orbitals often changes a share by 10 to 60% of itself, and typically moves a centre by 0.1 eV, or by 0.3 for an early metal's d and 0.7 for a metal's p."}, "notes": ["Our DFT code projects the states on free atoms' orbitals, made orthogonal by Löwdin's method, and our own script averages over energy, so counts and shares are approximate.", "A shell's centre is the mean energy of the middle 80% of its filled states, over all its element's atoms, and its marks are the means around their 10% and 90% points. Its count includes its share of the bonds, so a formally empty shell has one too.", "What a shell has below the lowest energy that is counted, as in the 2s bands of N, O and F, is left out, so its count can be short.", "In our tests against measurement (in arXiv:1505.05245 and arXiv:2007.11150), r²SCAN put the d states of Zn and Cd 1.6 to 3.2 eV too high.", "Energies are from the valence-band top, and states are counted down to −12 eV, or −17 for Zn 3d. A shell may have gaps between its marks, so its centre is a mean and needn't be a level. Weight in a distant band can pull a mark far out, and the centre too.", "The shares of the highest filled and the lowest empty state are means over any states that are degenerate with them. Those within 0.3 eV can differ, since a flatter band nearby can outweigh that state.", "The empty d shell of Sr is projected on for the shares, and not for the counts.", "The d shell of Sr is wide enough to take in part of the neighbours' states, so its weight in the filled states can be too high.", "The remaining notes are on the crystal's structure and ground state.", "The gap in r²SCAN is typically 20 to 30% too narrow, by our tests."], "caution": "Some of these results are doubtful; see the notes after them.", "structure": {"cell": {"a": 6.036, "b": 8.904, "c": 5.818}, "sites": [["Sr", "4a", 0.0027, 0.179, 0], ["Zn", "4a", 0.0966, 0.5731, 0.0677], ["O", "4a", 0.1089, 0.5619, 0.4135], ["S", "4a", 0.0013, 0.1667, 0.5012]], "relaxed_in": "r²SCAN", "starting_structure": "a calculated one from the Open Quantum Materials Database"}, "values": {"filled_shells": {"Zn 3d": {"electrons_per_atom": 9.9, "centre_eV": -4.91, "lower_mark_eV": -5.6, "upper_mark_eV": -3.0}, "O 2p": {"electrons_per_atom": 5.4, "centre_eV": -2.4, "lower_mark_eV": -5.5, "upper_mark_eV": -0.6}, "S 3p": {"electrons_per_atom": 5.4, "centre_eV": -1.3, "lower_mark_eV": -2.9, "upper_mark_eV": -0.5}}, "shares_within_0.3_eV_of_the_valence_band_top_percent": {"S 3p": 44, "O 2p": 41, "Zn 3d": 11, "Sr 4d": 2, "the rest": 2}, "shares_within_0.3_eV_of_the_conduction_band_bottom_percent": {"Sr 4d": 11, "S 3p": 6, "O 2p": 5, "the rest": 79}, "shares_of_the_highest_filled_state_percent": {"O 2p": 46, "S 3p": 40, "Zn 3d": 13, "the rest": 1}, "shares_of_the_lowest_empty_state_percent": {"Sr 4d": 10, "S 3p": 4, "O 2p": 3, "the rest": 83}}, "ground_state": {"method": "r²SCAN", "program": "our DFT code", "energy_above_hull_meV_per_atom": 35, "magnetic_order": "none"}, "notes_on_the_results": {"notes": ["The rest of the states lies in shells that aren't named, such as most elements' outer s, or in no orbital, as between the atoms. At the conduction-band bottom it is so large that the named shells are a poor description. Most metals' empty p shells aren't projected on, so their neighbours' counts and shares take in part of that weight.", "The remaining notes are on the crystal's structure and ground state.", "The crystal lies 35 meV per atom above another structure of this formula, one from OQMD in space group P6_3mc."]}, "run_times": {"this_property": ["Our DFT code, r²SCAN single point with density of states, 2 runs (16 atoms, 60 k-points, 630-point k-mesh for the density of states): 38 to 47 s each on 16 vCPUs (AMD EPYC).", "Of these, the runs added for the analysis of the shells (methods run: r²SCAN) used 13 vCPU-minutes.", "Of these, the runs added for the analysis of the band edges (methods run: r²SCAN) used 10 vCPU-minutes.", "A calculation may also rest on runs that weren't added for it."]}}